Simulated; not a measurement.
{"film": "amorphous In–Ga–Zn oxide (In:Ga:Zn = 2:1:3)", "defect": "a doubly ionised oxygen vacancy", "series": "Oxygen vacancies in whole cells of amorphous In–Ga–Zn oxides, from film to film", "method": "Plane-wave PAW DFT in our DFT code, at the one k-point (¼, ¼, ¼) and at the film's own fixed lattice. r²SCAN found the structures, with the middle of a smooth cutoff at 330 eV in the searches and then at 540 eV. HSE06, DD-PBE0 and HISS are single points at those structures, at 510 eV. DD-PBE0 has 1/ε∞ = 0.26 of exact exchange, by the film's calculated ε∞, and HISS is a double range-separated hybrid. An even number of electrons was relaxed without spin, and then tested for a lower magnetic state in r²SCAN, but not in the hybrids. \"HSE06, relaxed\" has each structure converged again in HSE06. The search alone was at the k-point (½, ½, ½). A site is named by the metals about its O in the perfect film. A vacancy's site is the O's place that is left over when all O are matched to those by the least movement. The vacancy was relaxed at every O, and again with each near O halfway into it. Further starts came from a learned potential, which relaxed nine hard shakes at every O, and annealed the 16 lowest sites for 16 ps at up to 900 K. The neutral vacancy was relaxed at every O and about the lowest ionised forms, with metals drawn together, but had no anneal of its own, which may raise the level. A neutral form counts only if it keeps its electrons, though one that gives them to the conduction band may lie lower. A minimum or a hop wasn't kept if its atoms that move over 0.5 Å (16 or more, for a neutral form) form a chain across the cell, and so join their own images. A glass can relax for good when it's disturbed. So at low or limiting minima the defect was undone and the film relaxed, and any gain of over 0.05 eV was added back there, and at each minimum that is nearer to that film than to the first. That test can miss a gain, so a low site may still owe some of its depth to one. It can also find a gain that a form hadn't taken, which puts that form too high. A vacancy's O was put back in its own place and in other holes, 24 of them for the lowest sites. A minimum's chain across the cell was counted from the first film. But once the search had ended, up to two refused minima of charge +2 were tested further, if they lay over 0.05 eV under the lowest and had no chain as counted from a film that had relaxed for good. Each was kept if it stayed that low after more tests for a gain, and also after allowing for its change against plain vacancies in a cell four times as large. A gain that those tests found was also added back at any kept minimum that is nearer to its film than to every earlier one. The table's energies are r²SCAN single points at 540 eV on the search's structures. An O's lowest minimum may also be one that the search for hops came upon, and the low sites were searched hardest. The cell's lowest were relaxed again at 540 eV. A linear fit of ours, of the hybrids' energies to interatomic distances, then picked any further minima of charge +2 that a hybrid might put under the lowest, and up to three of those were converged too. One was passed over if it lay in another relaxed film, or if its own or a neighbour's undoing showed a gain in r²SCAN, or by that fit one of over half its depth in a hybrid. No value is the fit's. A formation energy has the Fermi level at the same method's conduction edge, with the atoms at rest, counts O from ½O₂ and H from ½H₂, and has Kumagai and Oba's correction for a charge's images, as the mean over the cell's converged structures at that charge. The level is the Fermi level at which the lowest forms that were found at the two charges tie, wherever they lie in the cell. It's counted from that edge, so one in the gap is negative. Lengths, charges and harmonic wavenumbers are r²SCAN's. In, Ga and Zn count as bonded to O within 2.65, 2.35 and 2.5 Å, and to H within 2.45, 2.2 and 2.25. A bond to O is broken or made if it passes that by 0.15 Å on both sides.", "film's_making": "The film is modelled by 7 cubic, periodic and stoichiometric cells of 162 atoms, with no surface and no hydrogen of their own. A learned potential cooled each from a melt, at 10 K/ps from 1,900 to 700 K, at no pressure. 3 more of this film's cells were dropped for beginning to crystallise. r²SCAN relaxed the cells to zero pressure, though a cube keeps a shear stress of about 1 GPa, and aged them: it put a vacancy (neutral, and +2) or a proton at each O, or a hydride beside each metal atom, relaxed, undid that and relaxed again, and kept any form that was over 0.04 eV lower with no O–O or metal–metal bond. A wider search can still find lower ones. A sputtered or ALD film isn't made so, and its structure may differ.", "known_errors": "In six cells of different compositions, r²SCAN's search for the ionised vacancy went on with more starts at every O, about 65% more hops and a longer anneal at 1,000 K, which lowered the lowest site in two, by 0.05 and 0.15 eV (2 and 10% of the long-range barrier). None of those cells was of lowered density. A minimum that is nearer to several relaxed films than to the first takes the greatest of their gains, which may be too much. At the search's own sites every method takes r²SCAN's gain, which the lowest has in about a third of the cells. Some of a site's depth in a hybrid may be a gain of the film's that r²SCAN lacks. The remaining tests were of defects at single sites in such films. Forms in five compositions were relaxed again in cells eight times as large, in r²SCAN at the lower cutoff and with no new search. Some bare vacancies then gave their electrons to the band, and fell by 0.4 to 1.5 eV (30% of r²SCAN's gap or more), so the small cell can hold forms that a film wouldn't. They were all three neutral ones whose filled level lay within 0.3 eV of the conduction edge, three of 13 from there to 0.7, and seven of nine at +1 within 0.6, but none of 13 deeper forms. With electrons kept at the defect, 39 levels moved by 0.05 eV (root mean square; 4% of that gap), and 81 formation energies by 0.06, but 20 others, in which more than five atoms move over 0.5 Å, by 0.18 (15%). At the same structures, 16 r²SCAN levels differed in VASP by 0.04 eV, and 40 formation energies by 0.07 (root mean squares; 3 and 5% of the gap). From each method's conduction edge, 29 levels lay on average 0.57 eV higher in r²SCAN than in the RPA with G₀W₀'s edge, and 0.40 higher in HSE06 (19 and 14% of G₀W₀'s gap). DD-PBE0's and HISS's differed from the RPA's by 2 and 5% of it (root mean squares), though their gaps are 17% wider.", "lab_check": "We found no measured thermodynamic level or formation energy of this defect in an amorphous film, so those and their trends with composition are unchecked. In crystalline ZnO, each method makes the vacancy deep, with no stable +1 charge, as is observed. Its filled level's depth there was 32% (1.0 eV) less than its absorption peak's energy in HSE06, which misses our bar of 0.8 eV, and 9 to 11% less in DD-PBE0 and HISS. With no bar set, 53 neutral vacancies' filled levels in amorphous InGaZnO₄ were compared with the mean optical depths of states in two sorts of transistor, which were put down to vacancies only by comparison with DFT. On average HSE06's were 17 and 31% too shallow, DD-PBE0's 36 and 13% too deep, and HISS's within 15%. HSE06's gap of amorphous InGaZnO₄ is 21% under measured ones, and DD-PBE0's and HISS's are 8 to 9% over.", "cell": {"name": "cell 7", "atoms": "In24 Ga12 Zn36 O90", "side_Å": 12.76, "film's_density_g/cm³": 6.06, "defects_per_cm³": "5e+20"}, "table_in_r²SCAN": {"columns": "the O that was taken out and its metals; after a plain relaxation, the O whose place is vacant, the furthest move of an atom in Å and the energy; and the energy of the lowest minimum that was found with the first O's place vacant. Energies are in eV, over the table's lowest.", "rows": ["72 InGaZn 153 3.1 0.16 0.99", "73 InZn2 134 2.0 0.42 0.50", "74 InGaZn 74 0.4 2.57 2.43", "75 Zn4 75 0.6 2.75 2.75", "76 In2Zn 122 2.4 0.79 1.64", "77 InZn2 77 1.0 1.63 1.63", "78 In2Zn2 78 1.1 1.13 0.98", "79 InZn3 79 0.8 1.88 1.88", "80 GaZn2 80 1.0 1.63 0.97", "81 In3Ga 81 0.8 1.76 1.76", "82 In2Zn2 82 0.7 1.80 1.53", "83 In2Zn2 149 2.8 0.65 2.73", "84 InGaZn 84 1.1 1.48 1.48", "85 In2Zn2 85 0.7 2.68 2.68", "86 In2Zn2 86 0.8 1.39 1.39", "87 In3Ga 87 1.3 0.89 0.89", "88 InGaZn2 88 0.5 2.81 2.22", "89 Zn3 89 1.0 1.41 1.41", "90 Ga2Zn2 90 0.8 1.76 1.07", "91 In2GaZn 91 1.1 2.13 1.85", "92 In4Zn 92 0.7 2.19 2.18", "93 In2Ga 93 1.1 2.04 2.04", "94 InZn3 94 1.1 1.25 1.25", "95 In2Zn2 95 1.5 0.79 0.79", "96 In4 96 0.3 2.60 2.60", "97 In3 97 0.5 1.22 1.22", "98 InGaZn 87 2.3 0.89 2.07", "99 In2Zn2 99 0.8 1.72 1.59", "100 Zn4 100 1.1 1.28 1.26", "101 In2Zn 101 0.6 2.14 1.90", "102 InZn3 102 1.5 1.24 1.12", "103 InGaZn3 103 0.9 2.20 1.60", "104 InGaZn2 104 0.9 2.87 2.59", "105 GaZn2 156 2.4 1.09 3.11", "106 In3Zn 106 1.0 2.20 2.20", "107 InGaZn2 107 1.1 1.72 1.72", "108 InZn3 108 0.9 1.89 1.66", "109 In2GaZn 109 1.1 1.34 0.75", "110 InGaZn2 87 3.0 0.89 2.12", "111 InGaZn 111 1.8 2.02 1.62", "112 InGaZn2 125 2.6 1.59 none", "113 In2Zn2 113 0.7 1.59 1.53", "114 GaZn2 114 1.2 1.46 1.18", "115 In2Zn 115 0.8 1.82 1.82", "116 In2Ga 116 1.1 1.15 0.55", "117 InGaZn2 134 2.9 1.19 3.36", "118 In2Zn2 118 1.1 0.77 0.39", "119 In2Zn 119 1.2 1.16 0.85", "120 Ga2Zn 120 1.1 2.46 2.07", "121 InGaZn 121 0.8 1.52 1.52", "122 In3Zn 122 1.4 0.79 0.75", "123 InZn3 123 0.7 1.55 1.20", "124 GaZn2 124 1.8 1.86 1.56", "125 In2GaZn 125 1.3 1.59 1.59", "126 Zn4 126 0.9 0.33 0.21", "127 In3 127 0.6 2.46 1.91", "128 InGaZn 128 0.9 1.57 1.57", "129 Ga2Zn 129 1.0 2.92 2.92", "130 InGaZn 130 0.8 2.37 1.96", "131 GaZn2 153 2.2 0.36 none", "132 In2GaZn 132 0.6 1.73 1.45", "133 In3Zn 133 0.5 2.00 2.00", "134 InGaZn 134 0.6 1.55 0.42", "135 In2Ga 151 2.3 0.14 0.63", "136 GaZn2 136 1.1 1.45 0.85", "137 Zn4 137 1.2 1.22 1.16", "138 In2GaZn 138 1.2 1.19 1.17", "139 In2GaZn 139 1.4 1.06 1.06", "140 In3Zn 140 0.8 1.31 1.29", "141 In2Zn2 141 0.9 2.24 2.24", "142 InZn3 142 1.0 1.45 0.64", "143 Zn4 143 1.1 0.68 0.68", "144 In2Zn2 144 0.6 2.38 2.19", "145 In2Zn2 145 0.6 1.35 1.34", "146 In2Zn 146 0.4 2.23 2.23", "147 In2GaZn 157 2.8 0.96 2.51", "148 In4 148 0.4 2.07 1.94", "149 In3Zn 149 0.9 0.65 0.61", "150 In3Zn 150 1.1 0.94 0.55", "151 GaZn3 151 0.8 0.14 0.14", "152 InZn3 152 0.7 1.29 1.25", "153 Ga2Zn2 153 1.0 0.16 0.00", "154 InGaZn 154 0.5 2.04 1.64", "155 InZn2 155 0.6 1.67 1.47", "156 In2GaZn 156 1.2 0.72 0.52", "157 InGaZn 157 1.3 1.05 0.96", "158 InGa2Zn 138 1.6 1.19 none", "159 InZn3 159 0.6 2.20 2.20", "160 InGaZn 160 0.7 2.07 2.07", "161 In2Zn2 161 1.0 1.53 1.45"], "after_a_plain_relaxation": {"mean_eV": 1.52, "standard_deviation_eV": 0.67, "mean_by_metals_eV": {"In2Ga": "1.11 at 3 sites", "InZn2": "1.24 at 3 sites", "Zn4": "1.25 at 5 sites", "GaZn2": "1.31 at 6 sites", "In3Zn": "1.31 at 6 sites", "In2GaZn": "1.34 at 8 sites", "In2Zn2": "1.54 at 13 sites", "InZn3": "1.60 at 8 sites", "InGaZn": "1.61 at 12 sites", "In2Zn": "1.63 at 5 sites", "InGaZn2": "1.84 at 6 sites"}}}, "cell's_gap_eV": {"r²SCAN": 1.11, "HSE06": 2.24, "DD-PBE0": 3.03, "HISS": 3.15, "HSE06, relaxed": 2.29}, "lowest_at_charge_+2": [{"site": "O 153 (Ga2Zn2)", "its_metals_in_the_perfect_film_(and_how_many_O_each_has)": "Ga at 1.84 Å (4 O), Zn at 2.00 Å (5 O), Zn at 2.05 Å (4 O), Ga at 2.14 Å (5 O)", "film's_change": {"furthest_move": "O by 1.23 Å", "move_over_0.5_Å": "11 O and 6 Zn", "bonds_broken": "7 Zn–O", "bonds_made": "2 In–O, 2 Ga–O and 7 Zn–O"}, "atoms_within_3.5_Å_xyz": "O -1.44 -1.38 -0.23; Ga -1.75 0.02 1.11; O -0.55 1.26 1.89; O 1.05 -2.07 -0.48; Zn 0.82 2.16 0.75; Ga -0.24 -1.52 -1.89; Zn 2.09 -1.08 0.87; O 0.70 2.33 -1.14; O 2.14 0.91 1.48; O -1.29 -0.19 -2.69; O -2.84 1.20 0.22; Zn -0.59 -3.12 0.34; O -1.99 -1.12 2.58", "formation_energy_eV": {"r²SCAN": 1.85, "HSE06": 2.18, "DD-PBE0": 2.91, "HISS": 3.45, "HSE06, relaxed": 2.26}}, {"site": "O 153 (Ga2Zn2)", "its_metals_in_the_perfect_film_(and_how_many_O_each_has)": "Ga at 1.84 Å (4 O), Zn at 2.00 Å (5 O), Zn at 2.05 Å (4 O), Ga at 2.14 Å (5 O)", "film's_change": {"furthest_move": "O by 1.19 Å", "move_over_0.5_Å": "9 O and 4 Zn", "bonds_broken": "1 In–O and 5 Zn–O", "bonds_made": "2 In–O, 2 Ga–O and 4 Zn–O"}, "atoms_within_3.5_Å_xyz": "Ga -1.63 -0.07 1.07; O -1.42 -1.46 -0.23; O -0.49 1.22 1.84; Zn 0.82 2.16 0.69; Ga -0.20 -1.57 -1.85; O 1.06 -2.15 -0.47; Zn 2.09 -1.14 0.85; O 2.13 0.88 1.38; O 0.70 2.35 -1.19; O -1.18 -0.12 -2.53; O -2.75 1.12 0.24; Zn -0.58 -3.19 0.36; O -2.00 -1.15 2.55", "formation_energy_eV": {"r²SCAN": 1.94, "HSE06": 2.19, "DD-PBE0": 2.9, "HISS": 3.3, "HSE06, relaxed": 2.25}}, {"site": "O 151 (GaZn3)", "its_metals_in_the_perfect_film_(and_how_many_O_each_has)": "Zn at 1.95 Å (4 O), Zn at 1.96 Å (4 O), Ga at 1.98 Å (5 O), Zn at 2.09 Å (5 O)", "film's_change": {"furthest_move": "Zn by 0.84 Å", "move_over_0.5_Å": "2 Zn and 2 O", "bonds_broken": "1 Zn–O", "bonds_made": "2 Zn–O"}, "atoms_within_3.5_Å_xyz": "O -0.52 1.92 0.15; Ga -1.40 1.07 -1.31; Zn 1.06 1.58 1.19; O -1.03 -0.59 -1.96; Zn 2.46 -0.22 -0.97; Zn -2.33 -0.83 1.12; O -2.69 0.68 0.07; O 2.70 1.29 0.23; O 1.64 0.12 -2.67; Ga -2.13 2.21 1.11; O 0.87 0.89 3.07; O 2.41 -2.14 -0.83; O -1.65 -1.35 2.75", "formation_energy_eV": {"r²SCAN": 2.0, "HSE06": 2.15, "DD-PBE0": 2.84, "HISS": 2.96, "HSE06, relaxed": 2.22}}, {"site": "O 153 (Ga2Zn2)", "its_metals_in_the_perfect_film_(and_how_many_O_each_has)": "Ga at 1.84 Å (4 O), Zn at 2.00 Å (5 O), Zn at 2.05 Å (4 O), Ga at 2.14 Å (5 O)", "film's_change": {"furthest_move": "Zn by 1.02 Å", "move_over_0.5_Å": "1 Zn, 1 Ga and 1 O", "bonds_broken": "1 Zn–O", "bonds_made": "1 Ga–O and 1 Zn–O"}, "atoms_within_3.5_Å_xyz": "Zn 1.68 -0.95 0.87; O 0.60 -2.01 -0.38; Ga -0.70 -1.48 -1.67; Zn 0.72 2.29 0.69; O 1.89 0.93 1.47; O -2.00 -1.70 -0.25; O -2.46 1.12 0.14; Ga -2.48 -0.43 1.06; O 0.69 2.43 -1.19; O -1.24 0.03 -2.54; O -1.51 -0.88 2.51; O -0.81 2.57 1.95; Zn -0.88 -3.20 0.46; Zn 2.32 1.79 -1.90", "formation_energy_eV": {"r²SCAN": 2.01, "HSE06": 2.16, "DD-PBE0": 2.86, "HISS": 3.04, "HSE06, relaxed": 2.22}}, {"site": "O 153 (Ga2Zn2)", "its_metals_in_the_perfect_film_(and_how_many_O_each_has)": "Ga at 1.84 Å (4 O), Zn at 2.00 Å (5 O), Zn at 2.05 Å (4 O), Ga at 2.14 Å (5 O)", "film's_change": {"furthest_move": "O by 1.20 Å", "move_over_0.5_Å": "6 O, 5 Zn, 1 Ga and 2 In", "bonds_broken": "1 In–O and 3 Zn–O", "bonds_made": "2 In–O, 1 Ga–O and 3 Zn–O"}, "atoms_within_3.5_Å_xyz": "O 0.58 -2.02 -0.41; Zn 1.69 -1.01 0.88; Ga -0.71 -1.35 -1.64; O 0.71 2.11 -1.02; Zn 0.79 2.27 0.85; O -2.03 -1.63 -0.22; O 1.95 0.87 1.54; O -1.25 0.20 -2.45; Ga -2.55 -0.42 1.15; O -2.75 1.13 0.22; O -1.51 -0.82 2.55; O -0.77 2.56 1.96; Zn -0.94 -3.20 0.42; Zn 2.35 1.60 -1.84", "formation_energy_eV": {"r²SCAN": 2.05, "HSE06": 2.15, "DD-PBE0": 2.84, "HISS": 2.96, "HSE06, relaxed": 2.22}}], "lowest_at_charge_0,_from_210_starts": [{"site": "O 76 (In2Zn)", "trapped_electrons": {"of_the_highest_filled_level": "In with 4 O has 22% (and gains 0.79 e), Zn with 3 O has 13% (and gains 0.28 e)", "closest_of_those_metals": "In–Zn at 2.64 Å, against 3.19 in the perfect film"}, "film's_change": {"furthest_move": "In by 0.41 Å", "bonds_broken": "1 Zn–O", "bonds_made": "1 In–O"}, "atoms_within_3.5_Å_xyz": "In 0.17 1.08 -1.25; Zn 1.16 -1.27 -0.57; In -2.27 0.10 0.48; O 1.94 -1.44 1.27; O -0.15 -2.68 -0.52; O -1.59 -1.28 1.89; O -2.25 1.00 -1.36; In 0.35 -1.32 2.66; O -1.77 1.85 1.58; O 0.90 0.72 2.93; Zn 2.93 0.37 1.15; Zn -1.39 -2.20 -2.02; O -0.41 3.18 -1.03; O 2.14 1.48 -2.18; Ga -0.44 1.92 2.85; Zn -1.56 -3.01 0.82; O 2.64 2.21 0.61", "formation_energy_eV": {"r²SCAN": 2.82, "HSE06": 2.6, "DD-PBE0": 2.63, "HISS": 2.99, "HSE06, relaxed": 2.6}}, {"site": "O 86 (In2Zn2)", "trapped_electrons": {"of_the_highest_filled_level": "In with 4 O has 17% (and gains 0.54 e), In with 4 O has 16% (and gains 0.54 e)", "closest_of_those_metals": "In–In at 2.75 Å, against 3.19 in the perfect film"}, "film's_change": {"furthest_move": "O by 0.75 Å", "move_over_0.5_Å": "1 O", "bonds_broken": "1 Zn–O", "bonds_made": "1 Zn–O"}, "atoms_within_3.5_Å_xyz": "In -0.36 0.55 -1.63; In -0.50 -1.81 -0.23; O 0.42 1.16 2.08; Zn 1.17 -0.53 2.12; Zn -0.73 2.35 0.91; O 0.00 2.60 -0.83; O 0.31 -2.15 1.78; O -2.41 -1.62 0.96; O 1.67 1.04 -2.37; Zn -3.01 0.23 0.99; O 1.64 -2.35 -1.56; O -0.78 -1.34 -2.87; Zn 2.76 -0.57 -1.83; O -3.21 0.53 -0.92; Zn 1.92 2.60 -1.15", "formation_energy_eV": {"r²SCAN": 2.86, "HSE06": 2.58, "DD-PBE0": 2.6, "HISS": 2.91, "HSE06, relaxed": 2.57}}], "level_(+2/0)_from_the_conduction_edge_eV": {"r²SCAN": 0.48, "HSE06": 0.21, "DD-PBE0": -0.12, "HISS": -0.03, "HSE06, relaxed": 0.17}, "methods_agree_on_its_sign": false, "notes": ["The defect was undone at 44 minima of charge +2, and the film gained under 0.05 eV at each."], "run_times": ["rough r²SCAN relaxations of a search, in our DFT code, 115 runs (161 to 162 atoms): 7 to 59 s each on one H200.", "relaxations with a learned potential, and not DFT, 2 runs (161 atoms): 78 to 86 s each on one shared H100.", "anneals by molecular dynamics, and relaxations with a learned potential, and not DFT, 2 runs (161 atoms): 318 to 335 s each on one shared H100.", "r²SCAN single points at the search's sites, with the search for lower states, in our DFT code, 5 runs (161 atoms): 77 to 112 s each on one H200.", "r²SCAN single points at the search's sites, with the search for lower states, in our DFT code (161 atoms): 66 s on one H100.", "r²SCAN relaxation and single point, in our DFT code, 10 runs (161 to 162 atoms): 11 to 19 s each on one H200.", "single points in HSE06, DD-PBE0, HISS, with the search for lower states, in our DFT code, 19 runs (161 atoms): 35 to 44 s each on one H200.", "HSE06 relaxation and single point, in our DFT code, 10 runs (161 to 162 atoms): 19 to 23 s each on one H200.", "single points in HSE06, DD-PBE0, HISS, with the search for lower states, in our DFT code (162 atoms): 45 s on one H100.", "single points in r²SCAN, HSE06, DD-PBE0, HISS, with the search for lower states, in our DFT code (162 atoms): 110 s on one H200.", "single points in HSE06, with the search for lower states, in our DFT code (162 atoms): 32 s on one H200.", "the whole cell's rough r²SCAN force constants, by finite differences, in our DFT code, 16 runs (161 atoms): 102 to 138 s each on one H200.", "r²SCAN saddle search and single point, in our DFT code, 10 runs (161 atoms): 12 to 15 s each on one H200.", "HSE06 saddle search and single point, in our DFT code, 9 runs (161 atoms): 24 to 29 s each on one H200.", "the whole cell's rough r²SCAN force constants, by finite differences, in our DFT code (161 atoms): 124 s on one H100.", "the molecule O₂ in each method, in our DFT code (2 atoms): 46 s on one H200."]}